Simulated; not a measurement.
{"formula": "Ba2GeSi", "space_group": "Amm2", "property": "relaxed structure and formation energy", "method": {"name": "r²SCAN", "program": "dft", "known_error": "On alloys and other crystals with few anions or none in our tests, it missed measured formation enthalpies by 0.05 eV per atom and volumes by 1.5% on average. Its competing phases and elements may have used any of our builds. Put on one zero, their energies agreed within 0.13 meV per atom in nine of ten, but about one magnetic run in fifty ended in another state."}, "notes": ["A learned potential took the relaxation's first steps, and DFT finished it. No distortion of lower symmetry was looked for, except any that an order of spins or orbitals brings, so the crystal may be unstable against one.", "The hull is built from a list of measured and predicted phases of these elements, in the same method. Most of those were relaxed by a learned potential and then loosely by DFT, which in a few left the potential's cell as it was.", "The states at the Fermi level are averaged over about 0.1 eV.", "A label such as Ba1 counts that element's sites, in the structure's order.", "The formation energy is relative to bcc Ba, diamond Ge and diamond Si."], "structure": {"cell": {"a": 7.196, "b": 5.107, "c": 14.099}, "sites": [["Ba", "2a", 0, 0, 0], ["Ba", "2a", 0, 0, 0.2755], ["Ba", "2b", 0.5, 0, 0.1036], ["Ba", "2b", 0.5, 0, 0.8263], ["Ge", "4c", 0.3194, 0, 0.4671], ["Si", "4c", 0.1705, 0, 0.6349]], "relaxed_in": "r²SCAN", "before_relaxation": {"source": "a calculated one from the Alexandria database", "space_group": "Amm2", "cell": {"a": 7.225, "b": 5.099, "c": 14.27}, "sites": [["Ba", "2a", 0, 0, 0], ["Ba", "2a", 0, 0, 0.2761], ["Ba", "2b", 0.5, 0, 0.1065], ["Ba", "2b", 0.5, 0, 0.8266], ["Ge", "4c", 0.3188, 0, 0.4685], ["Si", "4c", 0.1701, 0, 0.636]]}}, "values": {"formation_energy_eV_per_atom": -0.608, "energy_above_hull_meV_per_atom": 17, "cohesive_energy_eV_per_atom": 3.76, "band_gap_eV": 0.0, "states_at_fermi_level_per_eV_per_atom": 0.35, "unenhanced_sommerfeld_coefficient_mJ_per_K2_per_mol_of_atoms": 0.83, "density_g_per_cm3": 4.81, "volume_Å3_per_atom": 32.38, "magnetic_order": "none", "dimensions_of_bonding": 3, "is_polar": true, "nearest_neighbours_Å": {"Si–Si": 2.45, "Ge–Si": 2.6, "Ba–Si": 3.41, "Ba–Ge": 3.45}, "neighbours": {"Ba1": "4 Si at 3.41 Å, 4 Ge at 3.47 Å and 7 Ba (3 at 3.88, 2 at 4.07 and 2 at 4.35 Å)", "Ba2": "4 Si at 3.46 Å, 2 Ge at 3.55 Å and 5 Ba (1 at 3.88, 2 at 4.07 and 2 at 4.34 Å)", "Ba3": "4 Ge at 3.45 Å, 4 Si at 3.51 Å and 7 Ba at 3.88 to 4.34 Å", "Ba4": "4 Ge at 3.49 Å, 2 Si at 3.59 Å and 9 Ba at 3.91 to 4.47 Å", "Ge": "1 Si at 2.60 Å, 1 Ge at 2.60 Å (Si–Ge–Ge 114°) and 7 Ba at 3.45 to 3.55 Å", "Si": "1 Si at 2.45 Å, 1 Ge at 2.60 Å (Si–Si–Ge 114°) and 7 Ba at 3.41 to 3.59 Å"}, "lowest_mixture_of_other_formulas": [{"formula": "BaGe", "space_group": "Cmcm", "share_of_atoms": 0.5, "formation_energy_eV_per_atom": -0.719, "structure_is_from": "the Materials Project"}, {"formula": "BaSi", "space_group": "Cmcm", "share_of_atoms": 0.5, "formation_energy_eV_per_atom": -0.531, "structure_is_from": "the Materials Project"}], "energy_above_that_mixture_meV_per_atom": 17}, "notes_on_the_results": {"notes": ["Another structure of this formula, one from OQMD in space group Amm2 too but with its atoms arranged differently, lies 10 meV per atom below the crystal. That structure has a formation energy of −0.618 eV per atom and 32.4 Å³ per atom, and is listed with 4 atoms in its primitive cell. On its own mesh of k-points, that structure's gap is zero in r²SCAN.", "No moments survive from a start with parallel spins."]}, "run_times": {"relaxation_and_ground_state": ["The learned potential PET-MAD, first guess at the structure, which DFT may not use (8 atoms): 11 s on 4 vCPUs (AMD EPYC).", "r²SCAN single point, 4 runs (8 atoms): from 12 s (144 k-points, light settings) to 32 s (48 k-points, spin-polarised) on 4 vCPUs (Intel Xeon), summing to 92 s.", "r²SCAN relaxation (8 atoms, 160 k-points, 5 steps): 17 s on 16 vCPUs (Intel Xeon).", "r²SCAN single point with band energies (8 atoms, 160 k-points, bands at 190 k-points): 20 s on 16 vCPUs (Intel Xeon).", "Together these used 17 vCPU-minutes."]}}